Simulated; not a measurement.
{"series": "Bi in conducting nitrides, on a metal's site", "what_changes": "the host", "about": "These values are gathered from the members' own records, and the series may have further members that aren't given here. A pair of members is compared in the methods that have both. The methods disagree on it if two put it in opposite orders, each by more than any stated margin, and it's otherwise too close to tell if one is within that margin. Signs are counted likewise. A percentage is null where the mean size is within the margin. Agreement between methods doesn't show that they're right.", "quantities": [{"quantity": "the solution energy from the guest's element, with the replaced atom going to its own pure element, in eV", "methods_and_checks": ["Calculated in the DFT code at 0 K, at r²SCAN's structures, which began from a learned potential's search. The other methods are single points. These solution energies haven't been checked against measurements."], "members": [{"member": "TiN (Ti site)", "r²SCAN": 9.94, "PBEsol": 9.62, "RPBE": 9.08, "optB86b-vdW": 9.52}, {"member": "Ti₂AlN (Al site)", "r²SCAN": 1.03, "PBEsol": 0.75, "RPBE": 1.06, "optB86b-vdW": 0.87}, {"member": "Ti₂AlN (Ti site)", "r²SCAN": 4.88, "PBEsol": 4.81, "RPBE": 4.61, "optB86b-vdW": 4.73}, {"member": "Ti₂N (Ti site)", "r²SCAN": 5.66, "PBEsol": 5.36, "RPBE": 5.27, "optB86b-vdW": 5.34}, {"member": "ordered TiAlN₂ (Al site)", "r²SCAN": 9.23, "PBEsol": 8.56, "RPBE": 8.22, "optB86b-vdW": 8.6}, {"member": "ordered TiAlN₂ (Ti site)", "r²SCAN": 10.27, "PBEsol": 9.7, "RPBE": 9.21, "optB86b-vdW": 9.66}, {"member": "ordered Ti₂CN (Ti site)", "r²SCAN": 9.65, "PBEsol": 9.31, "RPBE": 8.95, "optB86b-vdW": 9.28}, {"member": "V₂N (V site)", "r²SCAN": 6.85, "PBEsol": 6.51, "RPBE": 6.36, "optB86b-vdW": 6.47}, {"member": "hexagonal VN (V site)", "r²SCAN": 9.87, "PBEsol": 9.5, "RPBE": 9.17, "optB86b-vdW": 9.45}, {"member": "ZrN (Zr site)", "r²SCAN": 7.67, "PBEsol": 7.39, "RPBE": 7.1, "optB86b-vdW": 7.35}, {"member": "Nb₂N (Nb site)", "r²SCAN": 4.9, "PBEsol": 4.69, "RPBE": 4.66, "optB86b-vdW": 4.69}, {"member": "Nb₄N₃ (Nb site)", "r²SCAN": 5.99, "PBEsol": 5.89, "RPBE": 5.62, "optB86b-vdW": 5.76}, {"member": "hexagonal NbN (Nb site)", "r²SCAN": 6.96, "PBEsol": 6.55, "RPBE": 6.46, "optB86b-vdW": 6.59}, {"member": "orthorhombic MoN (Mo site)", "note": "Its own record lists a doubt.", "r²SCAN": 6.32, "PBEsol": 5.95, "RPBE": 5.71, "optB86b-vdW": 5.9}, {"member": "tetragonal Mo₂N (Mo site)", "note": "Its own record lists a doubt.", "r²SCAN": 3.75, "PBEsol": 3.81, "RPBE": 3.66, "optB86b-vdW": 3.68}, {"member": "HfN (Hf site)", "r²SCAN": 8.04, "PBEsol": 7.7, "RPBE": 7.29, "optB86b-vdW": 7.63}, {"member": "Ta₂N (Ta site)", "r²SCAN": 5.67, "PBEsol": 5.33, "RPBE": 5.28, "optB86b-vdW": 5.32}, {"member": "Ta₄N₅ (Ta site)", "r²SCAN": 7.74, "PBEsol": 7.78, "RPBE": 7.28, "optB86b-vdW": 7.62}, {"member": "Ta₅N₆ (Ta site)", "note": "Its own record lists a doubt.", "r²SCAN": 6.86, "PBEsol": 6.66, "RPBE": 6.3, "optB86b-vdW": 6.58}, {"member": "ordered Ta₄N₃ (Ta site)", "note": "Its own record lists a doubt.", "r²SCAN": 5.76, "PBEsol": 5.81, "RPBE": 5.37, "optB86b-vdW": 5.61}, {"member": "ordered TiTaN₂ (Ta site)", "r²SCAN": 7.14, "PBEsol": 7.34, "RPBE": 6.72, "optB86b-vdW": 7.13}, {"member": "ordered TiTaN₂ (Ti site)", "r²SCAN": 8.97, "PBEsol": 9.04, "RPBE": 8.41, "optB86b-vdW": 8.86}, {"member": "ε-TaN (Ta site)", "note": "Its own record lists a doubt.", "r²SCAN": 5.55, "PBEsol": 5.03, "RPBE": 5.08, "optB86b-vdW": 5.08}, {"member": "θ-TaN (Ta site)", "r²SCAN": 7.45, "PBEsol": 6.93, "RPBE": 6.83, "optB86b-vdW": 6.97}, {"member": "NbO-type WN (W site)", "r²SCAN": 6.62, "PBEsol": 6.33, "RPBE": 6.21, "optB86b-vdW": 6.28}, {"member": "tetragonal W₂N (W site)", "note": "Its own record lists a doubt.", "r²SCAN": 4.16, "PBEsol": 3.87, "RPBE": 3.77, "optB86b-vdW": 3.85}], "agreement": {"margin": 0.05, "all methods": {"on_each_member's_sign": {"agree": 26, "disagree": 0}, "on_each_pair's_order": {"agree": 314, "disagree": 6, "too_close_to_tell": 5}}, "PBEsol against r²SCAN": {"on_each_member's_sign": {"agree": 26, "disagree": 0}, "on_each_pair's_order": {"agree": 316, "disagree": 4, "too_close_to_tell": 5}, "mean_difference": -0.258, "mean_absolute_difference_as_percent_of_the_mean_size": 4.3, "mean_absolute_difference_in_changes_between_members_as_percent_of_their_mean_size": 9.9}, "RPBE against r²SCAN": {"on_each_member's_sign": {"agree": 26, "disagree": 0}, "on_each_pair's_order": {"agree": 318, "disagree": 2, "too_close_to_tell": 5}, "mean_difference": -0.51, "mean_absolute_difference_as_percent_of_the_mean_size": 7.5, "mean_absolute_difference_in_changes_between_members_as_percent_of_their_mean_size": 11.3}, "optB86b-vdW against r²SCAN": {"on_each_member's_sign": {"agree": 26, "disagree": 0}, "on_each_pair's_order": {"agree": 318, "disagree": 2, "too_close_to_tell": 5}, "mean_difference": -0.312, "mean_absolute_difference_as_percent_of_the_mean_size": 4.6, "mean_absolute_difference_in_changes_between_members_as_percent_of_their_mean_size": 7.4}}}, {"quantity": "the migration barrier of the guest and a vacancy as a pair, along the easiest direction, in eV"}, {"quantity": "the activation energy at a fixed concentration of vacancies, in eV"}, {"quantity": "the binding energy of the lowest pair of the guest and a vacancy, positive where they attract, in eV"}]}